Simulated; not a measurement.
{"formula": "CaYS2", "space_group": "P6_3/mmc", "property": "electric field gradients and quadrupole couplings", "method": {"name": "r²SCAN", "program": "dft", "known_error": "In our tests on 74 crystals, 83 quadrupole couplings of various elements lay typically 10% from the measured ones, and within 25% four times in five, though small ones can be far off."}, "notes": ["The gradients are for atoms at rest. Vzz is the tensor's principal value of largest size. A coupling is the size of eQVzz/h, for the isotope's tabulated quadrupole moment Q (Stone, IAEA, INDC(NDS)-0833, 2021)."], "caution": "Some of these results are doubtful; see the notes after them.", "structure": {"cell": {"a": 3.907, "c": 13.364}, "sites": [["Ca", "2c", "1/3", "2/3", 0.25], ["Y", "2a", 0, 0, 0], ["S", "4f", "1/3", "2/3", 0.6198]], "relaxed_in": "r²SCAN", "starting_structure": "a calculated one from the Alexandria database"}, "values": {"sites": {"Ca": {"Vzz_1e21_V_per_m2": -0.89, "asymmetry": 0.0, "isotope": "43Ca", "quadrupole_coupling_size_MHz": 0.878, "highest_NQR_line_MHz": 0.188}, "Y": {"Vzz_1e21_V_per_m2": 0.06, "asymmetry": 0.0}, "S": {"Vzz_1e21_V_per_m2": -0.68, "asymmetry": 0.0, "Vzz_axis": "along c", "isotope": "33S", "quadrupole_coupling_size_MHz": 1.15, "highest_NQR_line_MHz": 0.574}}}, "ground_state": {"method": "r²SCAN", "program": "dft", "energy_above_hull_meV_per_atom": 73, "magnetic_order": "none"}, "notes_on_the_results": {"notes": ["By Löwdin's projections, S's p orbital along the axis of Vzz holds 1.61 electrons, and the two across it 1.61 each on average. These counts move charge from anions to cations, so they compare only between sites with like neighbours, and to about 0.03 electron. In our tests an imbalance of under 0.2 electron followed the gradient poorly.", "At Ca and Y, a coarser mesh of k-points may change the gradient by up to a quarter, or by 0.04 × 10²¹ V/m² where it is small.", "The remaining notes are on the crystal's structure and ground state.", "Another structure of this formula, one from Alexandria in space group R-3m, lies 54 meV per atom below the crystal."]}, "run_times": {"this_property": ["r²SCAN single point with electric field gradients (8 atoms, 2,646 k-points): 5 s on 16 vCPUs (AMD EPYC).", "r²SCAN single point with electric field gradients (8 atoms, 1,280 k-points): 15 s on 4 vCPUs (Intel Xeon).", "r²SCAN single point (8 atoms, 676 k-points): 12 s on 4 vCPUs (Intel Xeon).", "Together these used 3.1 vCPU-minutes."]}}